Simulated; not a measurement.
{"material": "amorphous Zn₅₈In₂₄Ge₁₂Sn₆ oxide", "family": "amorphous oxide semiconductors", "design": {"base": "Zn", "second": "In", "second_percent": 24, "third": "Sn", "third_percent": 6, "fourth": "Ge", "fourth_percent": 12}, "nominal_atomic_percent": {"Ge": 5.22, "In": 10.43, "O": 56.52, "Sn": 2.61, "Zn": 25.22}, "method": "The learned potential PET-MAD-S 1.6 cooled 6 melts of about 100 atoms (starting temperature 2700 to 3400 K) at 60 to 190 K/ps, with its pressure corrected to DFT's, to 45% of their starting temperature, and then to 300 K in a few ps. r²SCAN+rVV10 then relaxed each glass's atoms and volume at 0 K. Springs kept the hot anions from pairing. So fast a quench leaves more disorder than a real glass has, and the composition may really crystallise or unmix. VASP then calculated the cells in r²SCAN+rVV10 at one k-point, without spin. A cell counts as relaxed if no force is over 0.15 eV/Å. A learned potential proposes how the ions follow a strain or a field, and directions in which it slides are pinned. That can leave one cell's modulus a fifth too high. The moduli are Voigt's averages, an upper bound. Neighbours are counted within 1.32 times the cation's usual distance to its three nearest anions, and their means are over the cations. The mean bond length averages each kind of bond's median. The formation energy is from the elements' crystals and molecules, whose runs had their own cutoff and k-meshes, with no correction. The electrons' responses are plain r²SCAN's. ε∞ is from our DFT code, by perturbation theory on a 3×3×3 mesh, with the cells as VASP had relaxed them. The ions' part of κ is VASP's, with Born charges from a finite field at one k-point. The spectrum is VASP's, of independent electrons on a 3×3×3 mesh, with the empty bands raised by HSE06's shift. Tauc's line is fitted where α is 30,000 to 200,000 per cm, and no gap is given where it ends well below the cells' lowest transitions. The index is at 633 nm, from our DFT code's ε∞, with that spectrum's dispersion.", "check_against_measurements": {"summary": "Against measurements on dense films and bulk glasses of oxides and oxynitrides, this method's mean error, and its root-mean-square error in a change, were: density 1% low and 5% (45 cases); Young's modulus 18% low and 21% (29 cases); index 1% high and 3% (34 cases); dielectric constant κ 3% low and 37% (76 cases); Tauc gap 13% low and 23% (31 cases, and 1 with no value). Over amorphous materials of all sorts, they were 1% high and 2% for 50 bond lengths, and 1% high and 13% for 53 coordination numbers. No formation energy or thermal conductivity was compared. Those cases had ε∞ from VASP's finite field at one k-point, so the index and κ with our DFT code's ε∞ haven't been compared with measurements.", "properties": {"density": {"bar": "met", "least_change_taken_as_resolved": "12%"}, "Young's modulus": {"bar": "missed, with an error in a change of 21% (23% among films), against a bar of 11% and 64% for predicting no change", "least_change_taken_as_resolved": "26%"}, "refractive index": {"bar": "missed, with an error in a change of 4.1% among films, against a bar of 3.5% and 19% for predicting no change", "least_change_taken_as_resolved": "7%"}, "dielectric constant κ": {"bar": "missed, with an error in a change of 37% (45% among films), against a bar of 15% and 90% for predicting no change", "least_change_taken_as_resolved": "57%"}, "mean bond length": {"bar": "missed, with an error in a change of 2.7% among films, against a bar of 2% and 22% for predicting no change", "least_change_taken_as_resolved": "4%"}, "mean coordination number": {"bar": "missed, with an error in a change of 13% (15% among films), against a bar of 10% and 69% for predicting no change", "least_change_taken_as_resolved": "17%"}}}, "density_g_per_cm3": {"mean": 5.879, "standard_error": 0.051, "cells": 6}, "youngs_modulus_gpa": {"mean": 96.252, "standard_error": 3.828, "cells": 6}, "refractive_index": {"mean": 2.109, "standard_error": 0.01, "cells": 4}, "static_dielectric_constant": {"mean": 13.874, "standard_error": 0.329, "cells": 4}, "mean_coordination": {"mean": 4.665, "standard_error": 0.036, "cells": 6}, "mean_bond_length_angstrom": {"mean": 2.019, "standard_error": 0.002, "cells": 6}, "formation_energy_ev_per_atom": {"mean": -1.661, "standard_error": 0.007, "cells": 6}, "reuss_lower_bound_on_youngs_modulus_gpa": 90.32, "neighbours": {"Ge": {"O": {"number": 4.323, "median_distance_angstrom": 1.777}}, "In": {"O": {"number": 5.452, "median_distance_angstrom": 2.156}}, "O": {"Ge": {"number": 0.396, "median_distance_angstrom": 1.777}, "In": {"number": 1.0, "median_distance_angstrom": 2.156}, "Sn": {"number": 0.263, "median_distance_angstrom": 2.047}, "Zn": {"number": 1.929, "median_distance_angstrom": 1.995}}, "Sn": {"O": {"number": 5.562, "median_distance_angstrom": 2.047}}, "Zn": {"O": {"number": 4.318, "median_distance_angstrom": 1.995}}}, "notes_on_the_results": {"remarks": ["1 of the 6 melts showed Bragg peaks at first, and ended amorphous only when cooled again, faster.", "HSE06's highest filled and lowest empty levels at Γ, which may be a defect's, lie 2.33, 1.97, 2.33, 2.22 eV apart in the cells. It puts the six levels on each side of the gap 1.22 eV further apart, on average, than r²SCAN does.", "No Tauc gap is given, since the fitted line ends below the cells' lowest transitions.", "The cells' own indices are 2.098, 2.105, 2.094, 2.138, and those cells' mean density is 5.898 g/cm³."]}, "run_times": ["r²SCAN response to a field in our DFT code, 4 runs (99 to 103 atoms): 27 to 32 s each on one H100."]}